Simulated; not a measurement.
{"formula": "Cs2Mn3Se4", "space_group": "Ibam", "property": "relaxed structure and formation energy", "method": {"name": "r²SCAN+rVV10", "program": "dft", "known_error": "On compounds with a large volume per atom in our tests, it missed measured formation enthalpies by 0.06 eV per atom and volumes by 1.7% on average. Its competing phases and elements may have used any of our builds. Put on one zero, their energies agreed within 0.13 meV per atom in nine of ten, but about one magnetic run in fifty ended in another state."}, "notes": ["A learned potential took the relaxation's first steps, and DFT finished it. No distortion of lower symmetry was looked for, except any that an order of spins or orbitals brings, so the crystal may be unstable against one.", "The hull is built from a list of measured and predicted phases of these elements, in the same method. Most of those were relaxed by a learned potential and then loosely by DFT, which in a few left the potential's cell as it was.", "In our tests the cohesive energies of 22 transition metals missed by 0.4 eV per atom on average, and a compound carries its elements' errors in proportion.", "A label such as Mn1 counts that element's sites, in the structure's order.", "The formation energy is relative to bcc Cs, antiferromagnetic δ-Mn (lower in r²SCAN+rVV10 than its usual form) and trigonal Se.", "Our list of phases has no other structure of this formula, so none was compared.", "Without a U, the gap in r²SCAN+rVV10 of a compound with moments on an open d shell can be several times too narrow.", "r²SCAN+rVV10 can choose the wrong magnetic order, or give one to a crystal that really has none."], "structure": {"cell": {"a": 6.028, "b": 11.869, "c": 14.532}, "sites": [["Cs", "8j", 0.2339, 0.3793, 0], ["Mn", "4a", 0, 0, 0.25], ["Mn", "8g", 0, 0.2599, 0.25], ["Se", "16k", 0.2301, 0.1312, 0.1508]], "relaxed_in": "r²SCAN+rVV10", "before_relaxation": {"source": "a calculated one from the Materials Project", "space_group": "Ibam", "cell": {"a": 6.282, "b": 12.147, "c": 14.627}, "sites": [["Cs", "8j", 0.2323, 0.38, 0], ["Mn", "4a", 0, 0, 0.25], ["Mn", "8g", 0, 0.2707, 0.25], ["Se", "16k", 0.2212, 0.1334, 0.151]]}}, "values": {"formation_energy_eV_per_atom": -1.233, "energy_above_hull_meV_per_atom": 0, "cohesive_energy_eV_per_atom": 3.76, "band_gap_eV": 2.29, "gap_is_direct": true, "least_direct_gap_eV": 2.29, "density_g_per_cm3": 4.77, "volume_Å3_per_atom": 28.88, "magnetic_order": "antiferromagnetic", "kind_of_order_is_decided_in_this_method": true, "net_moment_μB_per_formula_unit": 0.0, "dimensions_of_bonding": 3, "is_polar": false, "nearest_neighbours_Å": {"Mn–Se": 2.52, "Cs–Se": 3.67}, "neighbours": {"Cs": "8 Se (2 at 3.67, 4 at 3.71 and 2 at 3.75 Å) [CsSe₈ cube]", "Mn1": "4 Se at 2.54 Å and 2 Mn at 3.09 Å [MnSe₄ tetrahedron, angles 104 to 114°]", "Mn2": "4 Se (2 at 2.52 and 2 at 2.53 Å) and 3 Mn (2 at 3.02 and 1 at 3.09 Å) [MnSe₄ tetrahedron, angles 105 to 119°]", "Se": "3 Mn (1 at 2.52, 1 at 2.53 and 1 at 2.54 Å) and 4 Cs (1 at 3.67, 2 at 3.71 and 1 at 3.75 Å)"}, "lowest_mixture_of_other_formulas": [{"formula": "Cs2MnSe2", "space_group": "Ibam", "share_of_atoms": 0.556, "formation_energy_eV_per_atom": -1.316, "structure_is_from": "the Materials Project"}, {"formula": "MnSe", "space_group": "P6_3/mmc", "share_of_atoms": 0.444, "formation_energy_eV_per_atom": -0.93, "structure_is_from": "the Materials Project"}], "energy_above_that_mixture_meV_per_atom": -88}, "notes_on_the_results": {"notes": ["Through its 4 Se, Mn1 shares edges with 2 Mn, and corners with 4 Mn (Mn–Se–Mn 110°). Through its 4 Se, Mn2 shares edges with 3 Mn, and corners with 2 Mn (Mn–Se–Mn 110°). That count leaves out Cs.", "The band gap is direct, at Γ. The valence bands are as high at the zone-boundary point k = (0.5, 0, 0.5), to within 0.01 eV. Here k is in the reciprocal axes of the conventional cell."]}, "run_times": {"relaxation_and_ground_state": ["r²SCAN+rVV10 single point, 9 runs (18 atoms, 24 k-points, spin-polarised): from 23 s to 35 s (light settings) on 4 vCPUs (AMD EPYC), summing to 4.3 min.", "r²SCAN+rVV10 single point, 19 runs (spin-polarised): from 11 s (36 atoms, 12 k-points, light settings) to 36 s (18 atoms, 80 k-points) on 16 vCPUs (AMD EPYC), summing to 5.3 min.", "r²SCAN+rVV10 relaxation, 3 runs (18 atoms, 24 k-points, spin-polarised, 5 steps): 18 to 28 s each on 16 vCPUs (AMD EPYC), summing to 67 s.", "r²SCAN+rVV10 single point with band energies, 2 runs (18 atoms, 80 k-points, spin-polarised): 58 s (bands at 27 k-points) and 69 s (bands at 58 k-points) on 16 vCPUs (AMD EPYC).", "Together these used 2.6 vCPU-hours."]}}